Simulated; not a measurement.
{"formula": "ZrB12", "space_group": "Fm-3m", "property": "optical response and colour of a metal", "method": {"name": "r²SCAN", "program": "dft", "known_error": "In our tests on 21 metals, its reflectance near 633 nm missed the measured one by 4 percentage points in the median, but by 19 to 28 in copper, TiN and AuAl₂, and in an earlier test by 38 in VN."}, "notes": ["The spectrum is that of independent particles, without local fields or spin–orbit coupling. The free electrons' damping isn't calculated, but taken as 0.1 eV. The transitions between bands are smeared by 0.1 eV, and their lifetimes, which would smooth peaks and dips, are left out.", "A reflectance is a flat surface's at normal incidence, and the colour is that of its mirror reflection in daylight. They and ε are means over polarisations. The film is free-standing and has that mean ε, and the sunlight is AM1.5G. The sphere is far smaller than the wavelength, and a value for a range is a mean over photon energy. The dip is the lowest clear local minimum from 390 to 750 nm, and its place is only rough.", "The lowest plasmon is taken as the first energy at which ε₁ rises through zero with an ε₂ under 2, or under 5 if that zero is sharp. The strongest peak of energy loss can lie far higher."], "structure": {"cell": {"a": 7.393}, "sites": [["Zr", "4a", 0, 0, 0], ["B", "48i", 0.5, 0.1696, 0.1696]], "relaxed_in": "r²SCAN", "starting_structure": "a measured one from the Crystallography Open Database"}, "values": {"unscreened_plasma_energy_of_free_electrons_eV": 6.63, "lowest_plasmon_eV": 1.97, "interband_onset_eV": null, "width_of_clear_window_above_plasmon_eV": 0.0, "reflectance_percent": {"450 nm": 32, "550 nm": 23, "633 nm": 27, "650 nm": 37}, "permittivity_at_633_nm": {"ε1": -0.28, "ε2": 3.2}, "dip_in_reflectance": {"wavelength_nm": 590, "reflectance_percent": 18}, "interband_ε2": {"0.5 eV": 13, "0.75 eV": 8.0, "1 eV": 7.4, "1.25 eV": 9.2, "1.5 eV": 4.5, "2 eV": 2.8, "3 eV": 8.7, "5 eV": 13}, "plasmonic_quality_−ε1/ε2_at_633_nm": 0.09, "colour_CIELAB": {"L*": 56, "a*": 2, "b*": -12, "C*": 12}, "sunlight_absorbed_by_an_opaque_piece_percent": 42, "daylight_through_a_10_nm_film_percent": 61, "absorption_of_a_small_sphere_in_water_um2_per_um3": {"400 to 700 nm": 20, "700 to 1350 nm": 10}, "mean_interband_ε2_from_800_to_2500_nm": 7.9}, "measured": ["The measured plasma energy is 5.5 eV, at 25 K, by infrared reflectivity and ellipsometry, on a single crystal (Teyssier et al., arXiv:0806.3850, 2008).", "Measured: plasma energy 5.5 eV (25 K, fit to reflectivity and ellipsometry)."], "ground_state": {"method": "r²SCAN", "program": "dft", "energy_above_hull_meV_per_atom": 17, "magnetic_order": "none"}, "notes_on_the_results": {"notes": ["With the transitions between bands, the lowest plasmon lies at 1.97 eV, where the mean ε₁ rises through zero and ε₂, with the free electrons' part, is 3.3. With such a loss a zero counts only if its width is under a fifth of its energy, and this one's is 0.34 eV.", "Up to 8 eV, the mean ε₂ of the transitions between bands has local peaks of 9.8 at 3.4 eV and 15 at 4.8 eV. It is already over 1 at 0.3 eV, the lowest energy that is looked at, so no onset is given. It is over 1 at the plasmon, so no clear window, in which it would stay under 1, opens there.", "Between 0.5 and 5 eV, a small sphere of it in water absorbs with its most prominent peak at 1.83 eV, where its cross-section for each volume is 58 μm² per μm³ and ε is −3.1 + 3.3i. The sphere's plasmon needs ε₁ near −3.5 and a small ε₂."]}, "run_times": {"this_property": ["r²SCAN single point with independent-particle optics (13 atoms, 9×9×9 k-mesh, 43 empty bands): 99 s on 4 vCPUs (AMD EPYC)."]}}